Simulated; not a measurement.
{"series": "Core levels after adsorption of compounds of Zr on fluorinated monoclinic HfO₂(-111), with 18.3 F per nm²", "what_changes": "the ligands", "about": "These values are gathered from the members' own records, and the series may have further members that aren't given here. A pair of members is compared in the methods that have both. The methods disagree on it if two put it in opposite orders, each by more than any stated margin, and it's otherwise too close to tell if one is within that margin. Signs are counted likewise. A percentage is null where the mean size is within the margin. Agreement between methods doesn't show that they're right.", "quantities": [{"quantity": "Zr 3d5/2 binding energy from the clean face's vacuum level, in eV", "methods_and_checks": ["Plane-wave PAW DFT in VASP 6.6.1, as the difference of total energies with and without a core hole, corrected on a surface for the hole's periodic images. Each functional takes the same structure, which r²SCAN+rVV10 in our DFT code relaxed, mostly from a learned potential's proposal. Each element's binding energies are tied to one measured line, so the functionals' agreement on their size shows little, and it's their changes between members that test them. The runs have a frozen core, and on our test molecules r²SCAN's 2p shifts of Al, Si, P and S were on average 6 to 7% larger than all-electron PySCF's, by up to 0.6 eV, and some metals' were off by as large a share or more. A small shift whose initial- and final-state parts nearly cancel can be off by a larger one. A member with unlike atoms of an element gives the sort that its note names. Unless the quantity names an element, that atom can be of another element from one member to the next, as the one that binds comes first. Outside metals each face has its own zero, its vacuum level, so a change of binding energy between faces includes that of their potentials, and spectra wouldn't show it as it stands. Members can differ in their site and coverage, and their own records have the known errors."], "members": [{"member": "ZrCl4", "note": "3d5/2 of Zr in ZrCl4, bonded to 4 Cl, and to 3 F of the surface; its own record has a doubt; its sort is unchecked against measurements", "r²SCAN": 188.86, "HSE06": 188.92, "PBEsol": 188.4}, {"member": "Zr(NMe2)4", "note": "3d5/2 of Zr in Zr(NMe2)4, bonded to 4 N, and to 2 F of the surface; its sort is unchecked against measurements", "r²SCAN": 187.8, "HSE06": 187.88, "PBEsol": 187.4}, {"member": "ZrCp(NMe2)3", "note": "3d5/2 of Zr in ZrCp(NMe2)3, bonded to 3 N and 5 C, and to F of the surface; its own record has a doubt; its sort is unchecked against measurements", "r²SCAN": 187.47, "HSE06": 187.44, "PBEsol": 187.13}], "agreement": {"margin": 0.1, "all methods": {"on_each_member's_sign": {"agree": 3, "disagree": 0}, "on_each_pair's_order": {"agree": 3, "disagree": 0}}, "HSE06 against r²SCAN": {"on_each_member's_sign": {"agree": 3, "disagree": 0}, "on_each_pair's_order": {"agree": 3, "disagree": 0}, "mean_difference": 0.0367, "mean_absolute_difference_as_percent_of_the_mean_size": 0.0, "mean_absolute_difference_in_changes_between_members_as_percent_of_their_mean_size": 7.9}, "PBEsol against r²SCAN": {"on_each_member's_sign": {"agree": 3, "disagree": 0}, "on_each_pair's_order": {"agree": 3, "disagree": 0}, "mean_difference": -0.4, "mean_absolute_difference_as_percent_of_the_mean_size": 0.2, "mean_absolute_difference_in_changes_between_members_as_percent_of_their_mean_size": 8.6}}}, {"quantity": "shift of the named atom's line from the free molecule's, in eV", "methods_and_checks": ["Plane-wave PAW DFT in VASP 6.6.1, as the difference of total energies with and without a core hole, corrected on a surface for the hole's periodic images. Each functional takes the same structure, which r²SCAN+rVV10 in our DFT code relaxed, mostly from a learned potential's proposal. Each element's binding energies are tied to one measured line, so the functionals' agreement on their size shows little, and it's their changes between members that test them. The runs have a frozen core, and on our test molecules r²SCAN's 2p shifts of Al, Si, P and S were on average 6 to 7% larger than all-electron PySCF's, by up to 0.6 eV, and some metals' were off by as large a share or more. A small shift whose initial- and final-state parts nearly cancel can be off by a larger one. A member with unlike atoms of an element gives the sort that its note names. Unless the quantity names an element, that atom can be of another element from one member to the next, as the one that binds comes first. Outside metals each face has its own zero, its vacuum level, so a change of binding energy between faces includes that of their potentials, and spectra wouldn't show it as it stands. Members can differ in their site and coverage, and their own records have the known errors."], "members": [{"member": "ZrCl4", "note": "3d5/2 of Zr in ZrCl4, bonded to 4 Cl, and to 3 F of the surface; counted from free ZrCl4's Zr bonded to 4 Cl; its own record has a doubt; its sort is unchecked against measurements", "r²SCAN": -0.49, "HSE06": -0.43, "PBEsol": -0.56}, {"member": "Zr(NMe2)4", "note": "3d5/2 of Zr in Zr(NMe2)4, bonded to 4 N, and to 2 F of the surface; counted from free Zr(NMe2)4's Zr bonded to 4 N; its sort is unchecked against measurements", "r²SCAN": 2.58, "HSE06": 2.66, "PBEsol": 2.47}, {"member": "ZrCp(NMe2)3", "note": "3d5/2 of Zr in ZrCp(NMe2)3, bonded to 3 N and 5 C, and to F of the surface; counted from free ZrCp(NMe2)3's Zr bonded to 3 N and 5 C; its own record has a doubt; its sort is unchecked against measurements", "r²SCAN": 2.01, "HSE06": 2.05, "PBEsol": 1.94}], "agreement": {"margin": 0.1, "all methods": {"on_each_member's_sign": {"agree": 3, "disagree": 0}, "on_each_pair's_order": {"agree": 3, "disagree": 0}}, "HSE06 against r²SCAN": {"on_each_member's_sign": {"agree": 3, "disagree": 0}, "on_each_pair's_order": {"agree": 3, "disagree": 0}, "mean_difference": 0.06, "mean_absolute_difference_as_percent_of_the_mean_size": 3.5, "mean_absolute_difference_in_changes_between_members_as_percent_of_their_mean_size": 1.3}, "PBEsol against r²SCAN": {"on_each_member's_sign": {"agree": 3, "disagree": 0}, "on_each_pair's_order": {"agree": 3, "disagree": 0}, "mean_difference": -0.0833, "mean_absolute_difference_as_percent_of_the_mean_size": 4.9, "mean_absolute_difference_in_changes_between_members_as_percent_of_their_mean_size": 1.3}}}, {"quantity": "shift from the substrate's own line, of a surface atom that the species has changed, in eV", "methods_and_checks": ["Plane-wave PAW DFT in VASP 6.6.1, as the difference of total energies with and without a core hole, corrected on a surface for the hole's periodic images. Each functional takes the same structure, which r²SCAN+rVV10 in our DFT code relaxed, mostly from a learned potential's proposal. Each element's binding energies are tied to one measured line, so the functionals' agreement on their size shows little, and it's their changes between members that test them. The runs have a frozen core, and on our test molecules r²SCAN's 2p shifts of Al, Si, P and S were on average 6 to 7% larger than all-electron PySCF's, by up to 0.6 eV, and some metals' were off by as large a share or more. A small shift whose initial- and final-state parts nearly cancel can be off by a larger one. A member with unlike atoms of an element gives the sort that its note names. Unless the quantity names an element, that atom can be of another element from one member to the next, as the one that binds comes first. Outside metals each face has its own zero, its vacuum level, so a change of binding energy between faces includes that of their potentials, and spectra wouldn't show it as it stands. Members can differ in their site and coverage, and their own records have the known errors."], "members": [{"member": "ZrCl4", "note": "4f7/2 of surface Hf bonded to 3 O and 4 F, and to Cl of the species; its own record has a doubt; its sort is unchecked against measurements. Its energy was slow to settle, probably as electrons drifted into a level that the hole pulls down, so every functional's value may include some or all of that transfer.", "HSE06": 1.05, "PBEsol": 0.93}, {"member": "Zr(NMe2)4", "note": "4f7/2 of surface Hf bonded to 5 F and 2 O, and to N of the species; its sort is unchecked against measurements", "r²SCAN": 1.3, "HSE06": 1.36, "PBEsol": 1.25}, {"member": "ZrCp(NMe2)3", "note": "4f7/2 of surface Hf bonded to 5 F and O, and to N of the species; its own record has a doubt; its sort is unchecked against measurements. Its energy was slow to settle, probably as electrons drifted into a level that the hole pulls down, so every functional's value may include some or all of that transfer.", "r²SCAN": 1.49, "HSE06": 1.63, "PBEsol": 1.47}]}, {"quantity": "N 1s binding energy from the clean face's vacuum level, in eV", "methods_and_checks": ["Plane-wave PAW DFT in VASP 6.6.1, as the difference of total energies with and without a core hole, corrected on a surface for the hole's periodic images. Each functional takes the same structure, which r²SCAN+rVV10 in our DFT code relaxed, mostly from a learned potential's proposal. Each element's binding energies are tied to one measured line, so the functionals' agreement on their size shows little, and it's their changes between members that test them. The runs have a frozen core, and on our test molecules r²SCAN's 2p shifts of Al, Si, P and S were on average 6 to 7% larger than all-electron PySCF's, by up to 0.6 eV, and some metals' were off by as large a share or more. A small shift whose initial- and final-state parts nearly cancel can be off by a larger one. A member with unlike atoms of an element gives the sort that its note names. Unless the quantity names an element, that atom can be of another element from one member to the next, as the one that binds comes first. Outside metals each face has its own zero, its vacuum level, so a change of binding energy between faces includes that of their potentials, and spectra wouldn't show it as it stands. Members can differ in their site and coverage, and their own records have the known errors."], "members": [{"member": "Zr(NMe2)4", "note": "1s of N in Zr(NMe2)4, bonded to 2 C and Zr, and to Hf of the surface; its sort is unchecked against measurements", "r²SCAN": 404.87, "HSE06": 405.05, "PBEsol": 404.96}, {"member": "ZrCp(NMe2)3", "note": "1s of N in ZrCp(NMe2)3, bonded to 2 C and Zr, and to Hf of the surface; its own record has a doubt; its sort is unchecked against measurements", "r²SCAN": 405.41, "HSE06": 405.58, "PBEsol": 405.45}], "agreement": {"margin": 0.1, "all methods": {"on_each_member's_sign": {"agree": 2, "disagree": 0}, "on_each_pair's_order": {"agree": 1, "disagree": 0}}, "HSE06 against r²SCAN": {"on_each_member's_sign": {"agree": 2, "disagree": 0}, "on_each_pair's_order": {"agree": 1, "disagree": 0}, "mean_difference": 0.175, "mean_absolute_difference_as_percent_of_the_mean_size": 0.0, "mean_absolute_difference_in_changes_between_members_as_percent_of_their_mean_size": 1.9}, "PBEsol against r²SCAN": {"on_each_member's_sign": {"agree": 2, "disagree": 0}, "on_each_pair's_order": {"agree": 1, "disagree": 0}, "mean_difference": 0.065, "mean_absolute_difference_as_percent_of_the_mean_size": 0.0, "mean_absolute_difference_in_changes_between_members_as_percent_of_their_mean_size": 9.3}}}, {"quantity": "C 1s binding energy from the clean face's vacuum level, in eV", "methods_and_checks": ["Plane-wave PAW DFT in VASP 6.6.1, as the difference of total energies with and without a core hole, corrected on a surface for the hole's periodic images. Each functional takes the same structure, which r²SCAN+rVV10 in our DFT code relaxed, mostly from a learned potential's proposal. Each element's binding energies are tied to one measured line, so the functionals' agreement on their size shows little, and it's their changes between members that test them. The runs have a frozen core, and on our test molecules r²SCAN's 2p shifts of Al, Si, P and S were on average 6 to 7% larger than all-electron PySCF's, by up to 0.6 eV, and some metals' were off by as large a share or more. A small shift whose initial- and final-state parts nearly cancel can be off by a larger one. A member with unlike atoms of an element gives the sort that its note names. Unless the quantity names an element, that atom can be of another element from one member to the next, as the one that binds comes first. Outside metals each face has its own zero, its vacuum level, so a change of binding energy between faces includes that of their potentials, and spectra wouldn't show it as it stands. Members can differ in their site and coverage, and their own records have the known errors."], "members": [{"member": "Zr(NMe2)4", "note": "1s of C in Zr(NMe2)4, bonded to 3 H and N; its sort is unchecked against measurements", "r²SCAN": 292.26, "HSE06": 292.32, "PBEsol": 292.18}, {"member": "ZrCp(NMe2)3", "note": "1s of C in ZrCp(NMe2)3, bonded to 3 H and N; its own record has a doubt; its sort is unchecked against measurements", "r²SCAN": 292.21, "HSE06": 292.3, "PBEsol": 292.07}], "agreement": {"margin": 0.1, "all methods": {"on_each_member's_sign": {"agree": 2, "disagree": 0}, "on_each_pair's_order": {"agree": 0, "disagree": 0, "too_close_to_tell": 1}}, "HSE06 against r²SCAN": {"on_each_member's_sign": {"agree": 2, "disagree": 0}, "on_each_pair's_order": {"agree": 0, "disagree": 0, "too_close_to_tell": 1}, "mean_difference": 0.075, "mean_absolute_difference_as_percent_of_the_mean_size": 0.0, "mean_absolute_difference_in_changes_between_members_as_percent_of_their_mean_size": null}, "PBEsol against r²SCAN": {"on_each_member's_sign": {"agree": 2, "disagree": 0}, "on_each_pair's_order": {"agree": 0, "disagree": 0, "too_close_to_tell": 1}, "mean_difference": -0.11, "mean_absolute_difference_as_percent_of_the_mean_size": 0.0, "mean_absolute_difference_in_changes_between_members_as_percent_of_their_mean_size": null}}}]}